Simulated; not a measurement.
{"formula": "La2Ru3Ir", "space_group": "R-3m", "property": "plasma frequency and Fermi velocity", "method": {"name": "r²SCAN", "program": "The DFT code and BoltzTraP2 26.3.1", "known_error": "In our tests on 28 metals, its plasma frequencies missed the measured ones by 13% in the median and were mostly too high, most of all in the magnets Fe and FeSn, at 1.7 and 2.6 times the measured."}, "notes": ["BoltzTraP2 interpolated the bands from 1469 irreducible k-points. The sums over the Fermi surface are at 300 K, without spin–orbit coupling. The plasma frequency is Drude's, unscreened. All electrons are taken to have one mean free path λ, which isn't calculated. Correlations that make electrons heavier are left out."], "structure": {"cell": {"a": 5.33, "c": 13.833}, "sites": [["La", "6c", 0, 0, 0.3769], ["Ru", "9d", 0.5, 0, 0.5], ["Ir", "3a", 0, 0, 0]], "relaxed_in": "r²SCAN", "starting_structure": "a calculated one from the Alexandria database"}, "values": {"plasma_frequency_eV": 3.14, "rms_fermi_velocity_1e5_m_per_s": 2.59, "resistivity_times_mean_free_path_1e-16_ohm_m2": 15.7, "lowest_plasma_frequency_eV": 2.82, "highest_plasma_frequency_eV": 3.29, "resistivity_times_mean_free_path_along_best_axis_1e-16_ohm_m2": 14.8, "resistivity_times_mean_free_path_along_worst_axis_1e-16_ohm_m2": 17.7}, "ground_state": {"method": "r²SCAN", "program": "dft", "energy_above_hull_meV_per_atom": 57, "magnetic_order": "none"}, "notes_on_the_results": {"notes": ["The plasma frequency is 3.29 eV in the ab plane and 2.82 along c, with a root mean square of 3.14. On their own k-mesh, these sums have 1.06 states per eV and atom at the Fermi level.", "The resistivity times λ is 14.8 × 10⁻¹⁶ Ω m² in the ab plane and 17.7 along c, with a harmonic mean of 15.7."]}, "run_times": {"this_property": ["r²SCAN single point with band energies, 2 runs (6 atoms, 432 k-points): 13 s (bands at 85 k-points) and 19 s (bands at 198 k-points) on 4 vCPUs (AMD EPYC).", "r²SCAN single point with band energies, 5 runs (6 atoms, 432 k-points): from 10 s (bands at 320 k-points) to 16 s (bands at 1,469 k-points) on 16 vCPUs (AMD EPYC), summing to 60 s.", "BoltzTraP2, band interpolation and Boltzmann transport, 4 runs (6 atoms, 8 bands): from 3 s (85 irreducible k-points) to 15 s (1,469 irreducible k-points) on 4 vCPUs (AMD EPYC), summing to 28 s.", "Together these used 20 vCPU-minutes."]}}